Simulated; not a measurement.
{"formula": "CuRuTeO6", "space_group": "C2/c", "property": "magnetic ordering temperature, exchange couplings and magnons", "method": {"name": "r²SCAN+U (U = 3 eV on Cu) fit to collinear orders' energies, with a classical Monte Carlo", "program": "The DFT code and UppASD 6.0.2", "known_error": "Our tests had too few crystals with such spins to give its error."}, "notes": ["These values belong to the calculated collinear order, which may well not be the real one, and another order would have others.", "The couplings are from the energies of collinear orders, with the relaxed crystal held. 73 runs were made, in cells of up to 72 atoms. The k-meshes have 24 to 48 points.", "Without a U, this fit gave KCuF₃ five times its measured temperature, so with spins on Cu its temperatures may be far too high.", "The model leaves out anisotropy, which can hold a collinear order against a small gain.", "The Curie–Weiss temperature is much rougher than an ordering temperature, and can have the wrong sign where couplings compete.", "A coupling's neighbours are the number of such pairs that an atom of its first site has, on average.", "With a U the couplings and magnons may still be too strong. Classical spins order too low, which can hide that in the temperature.", "The values leave out spin–orbit coupling.", "The remaining notes are on the crystal's structure and ground state.", "The magnetic orders were compared without spin–orbit coupling, which is strong on Ru, and can change which is lowest.", "r²SCAN+U can choose the wrong magnetic order, or give one to a crystal that really has none.", "Where Cu is beyond divalent, the gap and the moments can be false: r²SCAN with a U gave both to LaCuO₃, whose films are paramagnetic metals (Wang et al., arXiv:2504.07369, 2025).", "With a U, an order of the d orbitals can distort a crystal far more than it really does."], "caution": "Some of these results are doubtful; see the notes after them.", "structure": {"cell": {"a": 5.004, "b": 9.101, "c": 8.913, "beta": 91.61}, "sites": [["Cu", "4a", 0, 0, 0], ["Ru", "4e", 0, 0.3157, 0.25], ["Te", "4e", 0, 0.6424, 0.25], ["O", "8f", 0.155, 0.4824, 0.3686], ["O", "8f", 0.1805, 0.2034, 0.8639], ["O", "8f", 0.1819, 0.1516, 0.3708]], "relaxed_in": "r²SCAN+U (U = 3 eV on Cu)", "starting_structure": "a calculated one from the Alexandria database"}, "values": {"neel_temperature_K": null, "mean_field_temperature_K": null, "curie_weiss_temperature_K": 32, "model_keeps_the_order": false, "magnon_bandwidth_meV": null, "mean_spins_with_what_they_induce_μB": {"Cu": 1.0, "Ru": 2.0}, "chief_couplings": [{"pair": "Cu–Ru", "distance_Å": 3.64, "neighbours": 1, "spins": "parallel", "J_meV": 0.8}, {"pair": "Cu–Ru", "distance_Å": 3.64, "neighbours": 1, "spins": "opposed", "J_meV": -0.26}, {"pair": "Cu–Ru", "distance_Å": 3.7, "neighbours": 1, "spins": "opposed", "J_meV": 2.2}, {"pair": "Cu–Ru", "distance_Å": 3.7, "neighbours": 1, "spins": "opposed", "J_meV": 1.0}, {"pair": "Cu–Ru", "distance_Å": 3.79, "neighbours": 1, "spins": "parallel", "J_meV": 2.6}, {"pair": "Cu–Ru", "distance_Å": 3.79, "neighbours": 1, "spins": "parallel", "J_meV": 2.5}, {"pair": "Cu–Ru", "distance_Å": 6.13, "neighbours": 2, "spins": "half opposed", "J_meV": -1.0}, {"pair": "Cu–Cu", "distance_Å": 4.46, "neighbours": 2, "spins": "opposed", "J_meV": -1.2}, {"pair": "Cu–Cu", "distance_Å": 5.0, "neighbours": 2, "spins": "opposed", "J_meV": -0.5}, {"pair": "Cu–Cu", "distance_Å": 5.19, "neighbours": 2, "spins": "half opposed", "J_meV": 0.9}, {"pair": "Cu–Cu", "distance_Å": 6.61, "neighbours": 2, "spins": "parallel", "J_meV": 0.13}, {"pair": "Cu–Cu", "distance_Å": 6.8, "neighbours": 2, "spins": "opposed", "J_meV": -1.2}, {"pair": "Cu–Cu", "distance_Å": 6.8, "neighbours": 2, "spins": "parallel", "J_meV": -1.1}, {"pair": "Cu–Cu", "distance_Å": 6.89, "neighbours": 2, "spins": "parallel", "J_meV": 0.13}, {"pair": "Ru–Ru", "distance_Å": 5.0, "neighbours": 2, "spins": "opposed", "J_meV": -8.7}, {"pair": "Ru–Ru", "distance_Å": 5.19, "neighbours": 2, "spins": "parallel", "J_meV": 6.2}, {"pair": "Ru–Ru", "distance_Å": 5.19, "neighbours": 2, "spins": "opposed", "J_meV": 5.9}, {"pair": "Ru–Ru", "distance_Å": 5.19, "neighbours": 1, "spins": "opposed", "J_meV": -0.48}, {"pair": "Ru–Ru", "distance_Å": 5.19, "neighbours": 1, "spins": "parallel", "J_meV": -0.41}, {"pair": "Ru–Ru", "distance_Å": 5.31, "neighbours": 1, "spins": "parallel", "J_meV": -1.2}, {"pair": "Ru–Ru", "distance_Å": 5.31, "neighbours": 1, "spins": "opposed", "J_meV": -1.1}, {"pair": "Ru–Ru", "distance_Å": 5.59, "neighbours": 1, "spins": "opposed", "J_meV": 0.35}, {"pair": "Ru–Ru", "distance_Å": 7.27, "neighbours": 1, "spins": "parallel", "J_meV": 0.45}, {"pair": "Ru–Ru", "distance_Å": 7.27, "neighbours": 1, "spins": "parallel", "J_meV": 0.31}]}, "ground_state": {"method": "r²SCAN+U", "program": "dft", "energy_above_hull_meV_per_atom": 76, "magnetic_order": "antiferromagnetic", "kind_of_order_is_decided_in_this_method": false}, "notes_on_the_results": {"notes": ["They are fitted to E = −Σ J e·e over pairs of unit vectors, so a positive J favours parallel spins. There are 40 couplings, out to 7.4 Å, which take in those of longer bonds. Of the couplings, 13 are too small to tell from none, and taken as none. The fit has no separate term for 4 bonds within that reach, the shortest at 6.61 Å, so their couplings are either missing or taken in by others. The fit misses the energies by 0.15 meV per spin, where those energies span 22 meV per spin.", "All of one atom's couplings add up to: Cu +7.07, Ru +21.4 meV. In such a sum each counts as positive where it favours this order. In the model, parallel spins lie 3.8 meV per spin above this order, with the structure held.", "Cooled in UppASD, the model ends in a spiral or canted state, 2.6 meV per spin below this order. That gain is 26.7% of the cooled state's energy. In that state the Ru–Ru pairs at 5.19 Å that are parallel in this order have a mean cosine of +0.08, and the Ru–Ru pairs at 5.19 Å that are opposed in this order have a mean cosine of −0.05.", "In a classical Monte Carlo (UppASD) the cooled state orders at 42 K, against 90 K in mean field. Since that state isn't the collinear order that was calculated, neither of its temperatures is given as a value.", "With the same couplings, quantum spins that all had one S would have mean-field and Curie–Weiss temperatures (S + 1)/S times as large as these classical ones. But the model's moments differ in size, and if the real spins do too, no such factor holds.", "The remaining notes are on the crystal's structure and ground state.", "The crystal's relaxation began in space group P-31c with 18 atoms in the primitive cell, and didn't keep that symmetry.", "The ground state's band edges weren't searched for again with spin–orbit coupling, so its gap with that may be too wide.", "The crystal has moments on Ru, which has no U, and in our tests on such compounds the gap in r²SCAN+U was typically a third of HSE06's."]}, "run_times": {"this_property": ["r²SCAN+U single point, 73 runs (spin-polarised): from 27 s (36 atoms, 48 k-points) to 3.3 min (72 atoms, 36 k-points) on 16 vCPUs (AMD EPYC), summing to 83 min.", "UppASD, classical Heisenberg Monte Carlo temperature scan with the model's ground state (8 spins and 86 couplings per cell, supercells of some thousands of spins): 51 s on 16 vCPUs (AMD EPYC).", "Together these used 22 vCPU-hours."]}}